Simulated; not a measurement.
{"formula": "Ca2Pd2Cu", "space_group": "Immm", "property": "Bader charges", "method": {"name": "r²SCAN, with Bader's analysis of the density", "program": "our DFT code", "known_error": "In our tests on over 100 crystals, our DFT code's and VASP's mean charges of an element differed by 0.01 e in the median, and by about 0.3 e at most, in perchlorates, where our DFT code's match a calculation with all the electrons."}, "notes": ["A Bader charge is not an oxidation state: in a salt it's usually smaller, and in an alloy it also counts how the atoms share the space.", "Our own script averages the atoms' charges, and gives any maximum of the density on a bond between two like atoms of a non-metal or metalloid to those atoms.", "Electrons between the atoms, as in an electride, count as an atom's unless the density has a maximum there."], "values": {"mean_charges_e": {"Ca": 1.35, "Pd": -1.16, "Cu": -0.39}, "mean_basin_volumes_Å3": {"Ca": 14.3, "Pd": 26.8, "Cu": 20.5}}, "structure": {"cell": {"a": 4.26, "b": 5.615, "c": 8.583}, "sites": [["Ca", "4i", 0, 0, 0.3017], ["Pd", "4g", 0, 0.2541, 0], ["Cu", "2b", 0, 0.5, 0.5]], "relaxed_in": "r²SCAN", "starting_structure": "a calculated one from the Alexandria database"}, "ground_state": {"method": "r²SCAN", "program": "our DFT code", "energy_above_hull_meV_per_atom": 0, "magnetic_order": "none"}, "run_times": {"this_property": ["Our DFT code, r²SCAN single point with Bader charges (5 atoms, 864 k-points): 21 s on 4 vCPUs (AMD EPYC)."]}}